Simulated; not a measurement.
{"formula": "V2CrRh5", "space_group": "Pbam", "property": "altermagnetism and spin splitting", "method": {"name": "r²SCAN", "program": "dft", "known_error": "Its classing of a given order agreed with a second analysis for all 137 antiferromagnets in our tests, so it is as sure as the calculated order and structure."}, "notes": ["In the calculated order, spins are opposed in all of the Cr–Cr pairs at 3.82 Å and in none at 5.32 Å. The real crystal's pattern can be another.", "The remaining notes are on the crystal's structure and ground state.", "r²SCAN puts the magnetic metals Cr, Fe and Co too low in energy beside many of their compounds, so one that has been made can seem unstable, most of all where that element is among its competing phases.", "r²SCAN can give a metal moments that are too large, or that the real one lacks, and can choose the wrong order."], "structure": {"cell": {"a": 5.323, "b": 10.614, "c": 3.818}, "sites": [["V", "4g", 0.2208, 0.3678, 0], ["Cr", "2b", 0, 0, 0.5], ["Rh", "2d", 0, 0.5, 0.5], ["Rh", "4g", 0.233, 0.1203, 0], ["Rh", "4h", 0.023, 0.7524, 0.5]], "relaxed_in": "r²SCAN", "starting_structure": "a calculated one from the Alexandria database"}, "values": {"is_altermagnet": false, "largest_spin_moment_within_a_sphere_μB": 2.75, "best_other_order_less_best_altermagnet_meV_per_magnetic_atom": -54}, "ground_state": {"method": "r²SCAN", "program": "dft", "energy_above_hull_meV_per_atom": 23, "magnetic_order": "antiferromagnetic"}, "notes_on_the_results": {"notes": ["It isn't an altermagnet, since a translation takes one spin's atoms to the other's, which makes the two spins' bands the same at every k-point. Of the orders that were searched, the best altermagnet lies 54 meV per Cr higher. That compares the best order of each sort on the structure and k-points of the search's rougher runs, and so leaves out what each gains by relaxing."]}}